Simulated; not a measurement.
{"formula": "Cs2NaFeH6", "space_group": "P-3m1", "property": "relaxed structure and formation energy", "method": {"name": "r²SCAN", "program": "dft", "known_error": "On compounds other than oxides and halides in our tests, it missed measured formation enthalpies by 0.06 eV per atom and volumes by 1.6% on average. Its competing phases and elements may have used any of our builds. Put on one zero, their energies agreed within 0.13 meV per atom in nine of ten, but about one magnetic run in fifty ended in another state."}, "notes": ["A learned potential took the relaxation's first steps, and DFT finished it. No distortion of lower symmetry was looked for, except any that an order of spins or orbitals brings, so the crystal may be unstable against one.", "The hull is built from a list of measured and predicted phases of these elements, in the same method. Most of those were relaxed by a learned potential and then loosely by DFT, which in a few left the potential's cell as it was.", "In our tests the cohesive energies of 22 transition metals missed by 0.4 eV per atom on average, and a compound carries its elements' errors in proportion.", "The formation energy leaves out zero-point energy, which matters with so much hydrogen.", "Our list of phases has no other structure of this formula, so none was compared.", "Its gap is called direct or indirect in the zone of the magnetic cell, which is twice as large as the crystal's primitive cell and folds its bands.", "r²SCAN can choose the wrong magnetic order, or give one to a crystal that really has none.", "r²SCAN puts the magnetic metals Cr, Fe and Co too low in energy beside many of their compounds, so this crystal's energy above the hull may be too high."], "caution": "Some of these results are doubtful; see the notes after them.", "values": {"formation_energy_eV_per_atom": -0.205, "energy_above_hull_meV_per_atom": 1, "cohesive_energy_eV_per_atom": 2.32, "band_gap_eV": 1.26, "gap_is_direct": true, "least_direct_gap_eV": 1.26, "density_g_per_cm3": 3.13, "volume_Å3_per_atom": 18.58, "magnetic_order": "antiferromagnetic", "kind_of_order_is_decided_in_this_method": false, "net_moment_μB_per_formula_unit": 0.0, "dimensions_of_bonding": 3, "is_polar": false, "nearest_neighbours_Å": {"Fe–H": 1.62, "Na–H": 2.24, "Cs–H": 3.08}, "neighbours": {"Cs": "9 H (3 at 3.08 and 6 at 3.16 Å)", "Na": "6 H at 2.24 Å", "Fe": "6 H at 1.62 Å [FeH₆ octahedron]", "H": "1 Fe at 1.62 Å, 1 Na at 2.24 Å and 3 Cs (1 at 3.08 and 2 at 3.16 Å)"}, "shortest_distances_of_other_pairs_Å": {"Na–Fe": 2.75, "Cs–Fe": 3.78, "Cs–Na": 3.95}, "lowest_mixture_of_other_formulas": [{"formula": "Cs5Fe2H15", "space_group": "P1", "share_of_atoms": 0.367, "formation_energy_eV_per_atom": -0.175, "structure_is_from": "our own calculations"}, {"formula": "Na3FeH7", "space_group": "P4_2/mnm", "share_of_atoms": 0.367, "formation_energy_eV_per_atom": -0.223, "structure_is_from": "OQMD"}, {"formula": "CsH", "space_group": "Fm-3m", "share_of_atoms": 0.233, "formation_energy_eV_per_atom": -0.26, "structure_is_from": "the Materials Project"}, {"formula": "Fe", "share_of_atoms": 0.033}], "energy_above_that_mixture_meV_per_atom": 1}, "structure": {"cell": {"a": 6.245, "c": 5.502}, "sites": [["Cs", "2d", "1/3", "2/3", 0.2948], ["Na", "1a", 0, 0, 0], ["Fe", "1b", 0, 0, 0.5], ["H", "6i", 0.1223, 0.8777, 0.6706]], "relaxed_in": "r²SCAN", "before_relaxation": {"source": "a guess, made by putting other elements into another crystal's structure, and relaxing or resizing it with learned potentials", "space_group": "P-3m1", "cell": {"a": 6.211, "c": 5.438}, "sites": [["Cs", "2d", "1/3", "2/3", 0.2846], ["Na", "1a", 0, 0, 0], ["Fe", "1b", 0, 0, 0.5], ["H", "6i", 0.1238, 0.8762, 0.6653]]}}, "notes_on_the_results": {"notes": ["Through its 6 H, Na shares faces with 2 Fe. Through its 6 H, Fe shares faces with 2 Na. That count leaves out Cs.", "The formation energy is relative to bcc Cs, bcc Na, ferromagnetic bcc Fe and H₂ molecules.", "The relaxed crystal is itself among the listed phases, one built by analogy with a form of Cs₂NaCoH₆.", "The magnetic order is undecided, since the lowest states are too close to rank with confidence.", "In its magnetic order, a distortion strains the crystal by up to 0.3% and shifts atoms by up to 0.04 Å, which is averaged out in the structure that is given.", "Without a U, the gap in r²SCAN of a compound with moments on an open d shell can be several times too narrow."]}, "run_times": {"relaxation_and_ground_state": ["The learned potential PET-OMat, first guess at the structure, which DFT may not use (10 atoms): 10 s on 4 vCPUs (AMD EPYC).", "r²SCAN single point, 5 runs (10 atoms, spin-polarised): from 19 s (243 k-points, light settings) to 26 s (288 k-points, light settings) on 4 vCPUs (Intel Xeon), summing to 1.9 min.", "r²SCAN single point, 4 runs (spin-polarised): from 10 s (10 atoms, 384 k-points, light settings) to 41 s (20 atoms, 192 k-points, light settings) on 16 vCPUs (Intel Xeon), summing to 82 s.", "r²SCAN relaxation (10 atoms, 243 k-points, spin-polarised, 5 steps): 25 s on 16 vCPUs (Intel Xeon).", "r²SCAN single point (10 atoms, 336 k-points, light settings): 8 s on 4 vCPUs (Intel Xeon).", "r²SCAN single point, 7 runs (20 atoms, spin-polarised): from 8 s (96 k-points) to 19 s (192 k-points, light settings) on 16 vCPUs (Intel Xeon), summing to 99 s.", "r²SCAN relaxation (20 atoms, 36 k-points, spin-polarised, 4 steps): 10 s on 16 vCPUs (Intel Xeon).", "r²SCAN single point with band energies, 2 runs (20 atoms, 96 k-points, spin-polarised): 34 s (bands at 64 k-points) and 45 s (bands at 45 k-points) on 16 vCPUs (Intel Xeon).", "Together these used 87 vCPU-minutes."]}}